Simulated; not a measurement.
{"formula": "AgCoO2", "space_group": "P6_3/mmc", "property": "point defect", "of": {"defect": "Cd on Ag's site"}, "method": {"name": "HSE06 supercell at one k-point, with the atoms held where r²SCAN left them after a search in PBEsol, and corrected for its size", "program": "VASP 6.6.1, with our DFT code for the band gap and the permittivities, and pydefect 0.10.1 for the correction"}, "notes": ["Charges from +1 to −1 were calculated, in a supercell of 96 atoms whose images lie 9.9 Å apart. There, at one mean-value k-point, away from Γ, VASP relaxed seven defect structures with PBEsol, and then, with r²SCAN, the best at each charge that the defect held. A relaxation stops, often at its first step in the second functional, once it is predicted to gain under 4 meV more in the first or 8 meV in the second, and that gain is counted. One that runs out of steps may have up to 50 meV left. The size correction (after Kumagai and Oba) uses a static permittivity of 11.3 to 13.0 by axis.", "Only the nearest neighbours are listed, so longer bonds may be left out. The host's Co may turn high-spin beside a defect, which wasn't sought, so lower states may have been missed.", "HSE06 may make the gap of a non-magnetic compound of Co far too wide, as it does pyrite's by over 1 eV, so levels may lie nearer one edge or both than is given.", "The remaining notes are on the crystal's structure and ground state.", "r²SCAN puts Cu's and Ag's filled d levels too high, so such a compound's gap is typically 0.8 to 1.5 eV too narrow, and can close."], "caution": "Some of these results are doubtful; see the notes after them.", "structure": {"cell": {"a": 2.859, "c": 12.282}, "sites": [["Ag", "2c", "1/3", "2/3", 0.25], ["Co", "2a", 0, 0, 0], ["O", "4f", "1/3", "2/3", 0.0778]], "relaxed_in": "r²SCAN", "starting_structure": "a calculated one from the Materials Project"}, "values": {"host_band_gap_eV": 2.76, "stable_charges": null, "transition_levels": [{"charges": "+1/0", "above_valence_band_eV": null, "below_conduction_band_eV": null}]}, "ground_state": {"method": "r²SCAN", "program": "our DFT code", "energy_above_hull_meV_per_atom": 0, "magnetic_order": "none"}, "notes_on_the_results": {"notes": ["VASP then ran HSE06 on two of the defect's structures and on the perfect cell, with the atoms held. Those are the states that were stable in r²SCAN or might become so, and the hybrid hasn't tested any other charge. The valence-band top is the perfect cell's highest level, moved by r²SCAN's step from its k-point to the true top, and the gap of 2.8 eV is HSE06's by our DFT code.", "The study in r²SCAN has these doubts. At a charge of 0 no state was found that holds the electron tightly, but it may well trap itself on Co, so that charge's energy and levels aren't settled. The hybrid ran only on its structures, so a level beside a charge of 0 isn't settled here either.", "A carrier that is widely spread in r²SCAN isn't shown to be localised in the hybrid. In so small a cell its exchange with itself and the size correction then make its level too deep, so that isn't settled.", "As the Fermi level rises through the gap, the defect's charge seems to go from +1 to 0. (+1/0) isn't settled, and came out 2.15 eV above the valence-band top and 0.62 eV below the conduction-band bottom. No negative state was found to be stable in the gap.", "Counting from the valence-band top, the study from r²SCAN's energies, in the same gap, has (+1/0) shallow, about 0.055 eV from the conduction-band bottom by a hydrogen-like model. Not all of that study's levels are settled.", "At a charge of +1, it has 2 O at 2.13 Å, where Ag had 2 O at 2.12 Å. At a charge of 0, with one unpaired electron and 35% of the atoms' spin on one Cd and two O, it has 2 O at 2.17 Å, where Ag had 2 O at 2.12 Å.", "At a charge of −1 the extra electrons spread widely from each of the search's usual starting structures that settled in PBEsol, whose conduction band lies too low. So two distorted starting structures were relaxed again at a k-point where that band lies 0.35 eV higher. None gave a settled structure with those electrons localised in the gap. A DX centre isn't ruled out."], "on_the_method": {"known_error": "Twenty donors' levels were 0.13 eV from measured ones on average, but the eight deeper than 0.1 eV were 0.3 off and the worst 1.2."}}, "run_times": {"this_property": ["Our DFT code, r²SCAN single point (8 atoms, 128 k-points): 3 s on 4 vCPUs (AMD EPYC 9R45).", "Our DFT code, HSE06 single point with band energies (8 atoms, 300 k-points, bands at 4 k-points): 50 s on 16 vCPUs (Intel Xeon).", "Our DFT code, r²SCAN single point with band energies (8 atoms, 300 k-points, bands at 4 k-points): 6 s on 4 vCPUs (Intel Xeon).", "Our DFT code, r²SCAN DFPT Γ-point phonons, permittivity and Born charges with their ground state (8 atoms, 363 k-points, further k-points of its own for the field's response): 21 s on 16 vCPUs (AMD EPYC).", "pydefect, finite-size charge corrections, 7 runs: 2 to 3 s each on 4 vCPUs, summing to 19 s.", "Its runs, timed or not, include those on the perfect crystal, and the semilocal search for the defect's structures."]}}